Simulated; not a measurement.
{"subject": "Diffusion of one Mo adatom on Pt(111) with a quarter monolayer of C", "series": ["Adatoms on Pt(111) with a quarter monolayer of C, in which the adatom changes", "Mo adatoms on Pt(111), with a quarter monolayer of an adsorbate, in which the adsorbate changes"], "substrate": "The cell has Pt₆₄C₄ and one adatom, in 11.10 × 11.10 Å at 60°, and is 23.6 Å high. It was cut from the fcc crystal (a = 3.926 Å in r²SCAN+rVV10), with close-packed rows along x, and its lowest 32 atoms are held. The added element's arrangement is a chosen model, p(2×2) and begun in the fcc hollows, and wasn't compared with others, such as mixed, clustered or misfitted ones. The clean slab was relaxed in each semilocal method, also from one random shake, which found nothing lower by over 0.02 eV. No other reconstruction was tried, whatever the real face does.", "method": {"r²SCAN+rVV10": "Plane-wave PAW in the DFT code, with a cutoff of 570 eV (the middle of a smooth one), 3 × 3 k-points centred on Γ, Gaussian smearing of 0.15 eV extrapolated to zero, and a dipole correction. Spin is collinear, with a free moment. Each site and saddle is converged to 0.03 eV/Å on DFT's own forces, and each saddle's DFT curvature along its path is negative or nearly zero, unless a doubt says otherwise. Forces had an SCF tolerance of 1e-6 eV an atom, which is looser than the default. Each energy had the default, and the program's search for lower electronic states.", "PBEsol": "Converged in the same way at its own lattice constant (-0.2%), with a cutoff of 420 eV. Its points began at r²SCAN+rVV10's, and it had no search of its own for other sites or paths.", "RPBE": "Converged in the same way at its own lattice constant (+1.7%), with a cutoff of 420 eV. r²SCAN+rVV10's points didn't give its barriers, so it had a search of its own, from those paths.", "search": "The learned potential PET-MAD-S v1.6.0 and then PET-OMat-S v1.0.0, corrected to this case's 135 r²SCAN+rVV10 points, proposed the structures. From 11 unlike places it found 37 sites and traced 161 paths between sites. Exchange with the surface's atoms isn't covered. Every energy here is DFT's, but which sites a saddle joins, and the stability of each point in other directions, rest on that corrected potential.", "left_out": "The energies have no zero-point or thermal part, and no spin–orbit coupling. The cell is neutral, and the surface has no defects but those named."}, "known_errors": ["No measurement on a strained, capped, alloyed or partly covered metal was compared. Against 87 measured barriers on flat faces, mostly of metals, r²SCAN+rVV10's median error is 26% (0.08 eV), more often too high than too low, which misses our mark of 20%. Between cases that share an adatom or a substrate and differ by over 0.1 eV, it has the right order in 169 of 186 pairs, with a mean error of 47% of the mean difference. The measurements have errors too, and those of different laboratories sometimes differ severalfold. On the 67 that all three have, the median errors are 25% in r²SCAN+rVV10, 26% in PBEsol and 19% in RPBE.", "Against 26 measured adsorption energies of metal atoms, nearly all on metals, r²SCAN+rVV10's median error is 26% (0.53 eV; always guessing the measured median gives 15%), and it binds too strongly in 21. That misses our mark of 10%.", "A harder search from other starts, begun on another potential, was made for 24 random cases of this sort. It changed none of 31 barriers by over 0.03 eV, and 2 more had a value in only one of the searches. Rearranged structures are only met by chance, and it met one over 0.1 eV below the usual search's lowest in 1 of those cases. In one its lowest site was 1.6 eV (20%) higher.", "In 15 random cases on flat metals, two more layers with a finer k-mesh and more vacuum changed barriers by a mean of 0.01 eV (2% of their mean size) and at most 0.03 eV, and adsorption energies by a mean of 0.04 eV (1% or less of their mean size) and at most 0.14 eV. In 1 case the larger cell gave no barrier. In one more the two cells' lowest sites were unlike structures, 2.8 eV apart.", "In 11 random cases on flat metals, a wider cell changed barriers by a mean of 0.01 eV (3% of their mean size) and at most 0.07 eV, and adsorption energies by a mean of 0.04 eV (1% of their mean size) and at most 0.11 eV. In one more the two cells' lowest sites were unlike structures, 1.1 eV apart."], "meanings": "An adsorption energy is from the clean slab and the free atom, and is negative where the atom binds. A barrier for hopping is the highest saddle on the lowest route that was found from the adatom's lowest site to a copy of it, less that site's energy. A structure counts as rearranged, and not as a site, if an atom of the slab has left its place, or if the adatom lies over 2 Å below where it would touch the slab from above (by covalent radii). The capping C isn't counted in that height, so a site may lie between the caps or under them. At a site the C may have moved to the next hollow, but not off the slab.", "doubts": ["Some of these results are doubtful; see the notes after them."], "energies_eV": {"barrier for hopping, in the easiest direction": {"r²SCAN+rVV10": 1.117, "PBEsol": 1.557, "RPBE": 1.188}, "adsorption energy": {"r²SCAN+rVV10": -4.701, "PBEsol": -5.765, "RPBE": -4.386}, "adsorption energy in the rearranged structure": {"r²SCAN+rVV10": -4.773}}, "agreement_between_methods": ["The barrier for hopping spans 0.440 eV among these 3 methods, or 34% of their mean size.", "The adsorption energy spans 1.379 eV among these 3 methods, or 28% of their mean size.", "They agree on the sign of each energy that more than one of them gives."], "routes_in_r²SCAN+rVV10": {"barrier for hopping, in the easiest direction": "Routes of this height span the whole plane. On the corrected potential one of them has 15 moves, of 0.2, 1.2, 0.0, 0.2, 0.2, 0.2, 0.2, 2.6, 0.2, 0.2, 0.2, 0.2, 0.0, 1.2 and 0.2 Å, and advances by (-2.8, 4.8) Å. A move of under 0.3 Å is the surface's own rearrangement, such as a dimer's flip. At its highest saddle it is mostly the surface's atoms that move."}, "sites_and_saddles_in_r²SCAN+rVV10": {"lowest site": {"nearest_neighbours_A": "2 C at 1.95, 2 Pt at 2.64, 1 Pt at 2.78, 1 Pt at 2.91", "height_over_the_clean_slab's_outermost_atom_A": 0.93, "most_displaced_atom_of_the_slab": "C, by 1.53 Å, with its neighbours 1 Pt at 1.94, 1 Mo at 1.95, 1 Pt at 2.05, 1 Pt at 2.11 Å", "adatom's_Bader_charge_e": 1.24, "adatom's_Hirshfeld_moment_muB": 1.07, "cell's_moment_muB": 3.26, "change_in_the_work_function_eV": -1.0, "atoms_around_the_adatom_A": "Mo 0.00 0.00 0.00; C 0.16 -1.79 -0.74; C 1.63 0.75 -0.74; Pt -1.21 -1.08 -2.08; Pt 0.33 1.59 -2.08; Pt 1.77 -1.02 -1.88; Pt -2.21 1.28 -1.39; Pt 3.11 1.50 -1.75; Pt 0.26 -3.45 -1.74"}, "saddle of the hop": {"energy_over_the_lowest_site_eV": 1.117, "nearest_neighbours_A": "1 C at 1.96, 1 Pt at 2.49, 1 Pt at 2.58, 1 Pt at 2.73, 1 Pt at 2.80", "height_over_the_clean_slab's_outermost_atom_A": 0.94, "most_displaced_atom_of_the_slab": "Pt, by 0.82 Å", "adatom's_Bader_charge_e": 1.11, "adatom's_Hirshfeld_moment_muB": 1.84, "cell's_moment_muB": 2.24, "change_in_the_work_function_eV": -0.92, "adatom's_rough_share_of_the_motion_along_the_path": 0.0, "atoms_around_the_adatom_A": "Mo 0.00 0.00 0.00; C 1.73 -0.49 -0.78; Pt -1.07 1.06 -1.99; Pt 0.40 -1.48 -2.07; Pt -2.05 -1.43 -1.10; Pt 1.70 1.21 -1.87; C -3.67 -0.53 -1.00; Pt 3.20 -1.22 -1.83; Pt 0.37 3.55 -1.87"}, "other site 1": {"energy_over_the_lowest_site_eV": 0.033, "nearest_neighbours_A": "1 C at 1.94, 1 C at 1.96, 1 Pt at 2.63, 1 Pt at 2.65, 1 Pt at 2.78, 1 Pt at 2.83", "height_over_the_clean_slab's_outermost_atom_A": 0.95, "most_displaced_atom_of_the_slab": "C, by 1.59 Å, with its neighbours 1 Pt at 1.86, 1 Pt at 1.90, 1 Pt at 1.91 Å", "adatom's_Bader_charge_e": 1.24, "adatom's_Hirshfeld_moment_muB": 0.98, "cell's_moment_muB": 2.47, "change_in_the_work_function_eV": -0.97, "atoms_around_the_adatom_A": "Mo 0.00 0.00 0.00; C 0.19 -1.77 -0.78; C 1.58 0.82 -0.82; Pt 0.19 1.59 -2.09; Pt -1.22 -1.07 -2.09; Pt 1.76 -0.96 -1.93; Pt -2.40 1.08 -1.05; Pt 0.28 -3.42 -1.79; Pt 3.16 1.52 -1.69; C -2.47 2.93 -1.03"}, "other site 2": {"energy_over_the_lowest_site_eV": 0.265, "nearest_neighbours_A": "2 C at 1.93, 2 Pt at 2.67, 1 Pt at 2.76", "height_over_the_clean_slab's_outermost_atom_A": 1.06, "most_displaced_atom_of_the_slab": "C, by 1.58 Å, with its neighbours 3 Pt at 1.90 Å", "adatom's_Bader_charge_e": 1.19, "adatom's_Hirshfeld_moment_muB": 1.3, "cell's_moment_muB": 4.52, "change_in_the_work_function_eV": -1.17, "atoms_around_the_adatom_A": "Mo 0.00 0.00 0.00; C 0.01 -1.72 -0.88; C 1.49 0.85 -0.88; Pt 0.07 1.67 -2.08; Pt -1.41 -0.90 -2.08; Pt 1.60 -0.92 -2.05; Pt -2.63 1.52 -2.09; Pt 2.92 1.57 -1.96; Pt 0.10 -3.31 -1.96"}, "other site 3": {"energy_over_the_lowest_site_eV": 1.112, "nearest_neighbours_A": "1 C at 2.03, 1 C at 2.23, 1 Pt at 2.52, 1 Pt at 2.69, 1 Pt at 2.79", "height_over_the_clean_slab's_outermost_atom_A": 0.98, "most_displaced_atom_of_the_slab": "C, by 1.66 Å, with its neighbours 1 Pt at 1.96, 1 Pt at 2.00, 1 Mo at 2.03, 1 Pt at 2.10 Å", "adatom's_Bader_charge_e": 1.18, "adatom's_Hirshfeld_moment_muB": 2.24, "cell's_moment_muB": 2.99, "change_in_the_work_function_eV": -0.92, "atoms_around_the_adatom_A": "Mo 0.00 0.00 0.00; C -0.17 -1.89 -0.71; C 1.18 1.74 -0.74; Pt -0.21 1.28 -2.16; Pt 1.43 -1.26 -1.91; Pt -1.59 -1.22 -1.95; Pt 2.67 1.19 -1.89; Pt -2.87 1.15 -1.90; C 2.94 -2.12 -0.96; Pt -0.21 -3.57 -1.73; Pt 1.27 3.54 -1.67"}, "rearranged structure": {"energy_over_the_lowest_site_eV": -0.072, "nearest_neighbours_A": "2 C at 1.96, 1 Pt at 2.61, 1 Pt at 2.66, 1 Pt at 2.75, 1 Pt at 2.96", "height_over_the_clean_slab's_outermost_atom_A": 0.99, "most_displaced_atom_of_the_slab": "C, by 2.65 Å, with its neighbours 1 Pt at 1.94, 1 Mo at 1.96, 1 Pt at 2.06, 1 Pt at 2.09 Å", "adatom's_Bader_charge_e": 1.24, "adatom's_Hirshfeld_moment_muB": 1.19, "cell's_moment_muB": 3.31, "change_in_the_work_function_eV": -0.97, "atoms_around_the_adatom_A": "Mo 0.00 0.00 0.00; C -1.53 -0.85 -0.89; C -0.15 1.77 -0.83; Pt -0.01 -1.56 -2.08; Pt 1.29 1.03 -2.09; Pt -1.68 0.93 -1.97; Pt 2.51 -1.10 -1.11; Pt -3.10 -1.55 -1.79; Pt -0.20 3.43 -1.85; C 2.56 -2.96 -1.09"}}, "in_the_other_searches": {"RPBE": {"lowest site": {"nearest_neighbours_A": "1 C at 1.95, 1 C at 1.97, 1 Pt at 2.67, 1 Pt at 2.68, 1 Pt at 2.78, 1 Pt at 2.82", "size_of_the_adatom's_moment_muB": 0.51}, "saddle of the easiest hop": {"nearest_neighbours_A": "1 C at 1.98, 1 Pt at 2.53, 2 Pt at 2.75", "size_of_the_adatom's_moment_muB": 2.17}}}, "clean_surface": {"work_function_eV": {"r²SCAN+rVV10": 5.79, "PBEsol": 5.75, "RPBE": 5.55}, "top_layer's_d_band_centre_from_the_Fermi_level_eV": {"r²SCAN+rVV10": {"Pt": -2.78}}}, "free_atom": {"moment_muB": {"r²SCAN+rVV10": 6.0, "PBEsol": 6.0, "RPBE": 6.0}}, "notes_on_the_results": {"doubts": ["The search in RPBE ended with a site or path that DFT hadn't converged and that might change a barrier.", "The search in RPBE stopped at its limit of paths or time, with rival routes untraced, so a barrier may be too high, and the direction that is called the easiest is only the easiest that was found.", "In RPBE the routes are those of an earlier round of the search. The last round's corrected potential lost one of them, or put its site or top at a point that DFT hadn't converged, within 0.1 eV.", "The search met a structure in which the atom has gone beneath the surface, or displaced or reacted with its atoms, and which is 0.07 eV lower in r²SCAN+rVV10 and 0.03 eV lower in RPBE. So any barriers are those of a metastable adatom, and the barrier to that structure, which wasn't calculated, may be lower.", "In RPBE a path between sites that is lower than the hop leads down into a rearranged structure, on the corrected potential. It wasn't counted as a hop, so the atom may well sink or react before it hops, and no rates are given.", "For the clean slab, the program warned in r²SCAN+rVV10 that it couldn't rule out a lower magnetic state."]}, "run_times": ["r²SCAN+rVV10 relaxation of a bulk metal in the DFT code (1 atoms): 10 s on 8 vCPUs (AMD EPYC).", "r²SCAN+rVV10 relaxation of a clean slab (68 atoms): 1,441 s on 16 vCPUs (AMD EPYC).", "search for sites and paths on the learned potential PET-MAD-S v1.6.0 (69 atoms): 3,057 s on 8 vCPUs (Intel Xeon).", "r²SCAN+rVV10 single points that steer the search in the DFT code, 20 runs (69 atoms): 311 to 1,519 s each on 16 vCPUs (AMD EPYC, AMD EPYC 9755, Intel Xeon, Intel Xeon 6975P-C).", "search for sites and paths on the learned potential PET-OMat-S v1.0.0, corrected to the DFT points so far, 23 runs (69 atoms): 1,188 to 10,585 s each on 16 vCPUs (AMD EPYC, Intel Xeon).", "r²SCAN+rVV10 points that settle a minimum, and its search for lower states, in the DFT code, 2 runs (69 atoms): 2,226 to 2,918 s each on 16 vCPUs (Intel Xeon).", "r²SCAN+rVV10 points that settle a saddle, and its search for lower states, in the DFT code, 6 runs (69 atoms): 2,419 to 3,894 s each on 16 vCPUs (AMD EPYC, Intel Xeon).", "r²SCAN+rVV10 single points that steer the search in the DFT code, 20 runs (69 atoms): 14 to 41 s each on one H100.", "r²SCAN+rVV10 points that settle a minimum, and its search for lower states, in the DFT code, 3 runs (69 atoms): 61 to 74 s each on one H100.", "r²SCAN+rVV10 points that settle a saddle, and its search for lower states, in the DFT code, 7 runs (69 atoms): 75 to 110 s each on one H100.", "r²SCAN+rVV10 single point of a clean slab, with the search for lower states, in the DFT code (68 atoms): 2,912 s on 16 vCPUs (Intel Xeon 6975P-C).", "r²SCAN+rVV10 states of a free atom in the DFT code (1 atoms): 34 s on 8 vCPUs (AMD EPYC).", "r²SCAN+rVV10 single points for the adatom's vibrations in the DFT code, 2 runs (69 atoms): 60 to 63 s each on one H100.", "PBEsol relaxation of a bulk metal in the DFT code (1 atoms): 7 s on 8 vCPUs (AMD EPYC).", "PBEsol relaxation of a clean slab, 2 runs (68 atoms): 65 to 326 s each on 16 vCPUs (AMD EPYC, Intel Xeon).", "PBEsol single point of a clean slab, with the search for lower states, in the DFT code (68 atoms): 373 s on 16 vCPUs (AMD EPYC 9755).", "PBEsol states of a free atom in the DFT code (1 atoms): 10 s on 8 vCPUs (AMD EPYC).", "PBEsol points that settle a minimum, and its search for lower states, in the DFT code, 3 runs (69 atoms): 28 to 39 s each on one H100.", "PBEsol points that settle a saddle, and its search for lower states, in the DFT code, 3 runs (69 atoms): 48 to 69 s each on one H100.", "RPBE relaxation of a bulk metal in the DFT code (1 atoms): 8 s on 8 vCPUs (AMD EPYC).", "RPBE relaxation of a clean slab, 2 runs (68 atoms): 33 to 529 s each on 16 vCPUs (AMD EPYC, AMD EPYC 9755).", "RPBE single point of a clean slab, with the search for lower states, in the DFT code (68 atoms): 411 s on 16 vCPUs (AMD EPYC).", "RPBE states of a free atom in the DFT code (1 atoms): 9 s on 8 vCPUs (AMD EPYC).", "RPBE points that settle a minimum, and its search for lower states, in the DFT code, 4 runs (69 atoms): 32 to 43 s each on one H100.", "RPBE points that settle a saddle, and its search for lower states, in the DFT code, 16 runs (69 atoms): 36 to 61 s each on one H100.", "RPBE single points that steer the search in the DFT code, 35 runs (69 atoms): 10 to 28 s each on one H100."]}